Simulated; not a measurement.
{"formula": "Ag6AuSn", "space_group": "Pmm2", "property": "Mössbauer parameters", "of": {"nucleus": "197Au"}, "method": {"name": "r²SCAN", "program": "dft", "known_error": "Those of linear gold(I) were 11 to 38% too small, and those of square-planar gold(III) up to 1.9 mm/s off, most of all where the measured one is near zero."}, "notes": ["Spin–orbit coupling is left out, which can move the gradients at and beside Au and Sn. In our tests it moved some heavy elements' by next to nothing, and Bi's in Bi₂Se₃ by over half."], "values": {"sites": {"Au": {"isomer_shift_mm_per_s": null, "quadrupole_splitting_mm_per_s": 0.4, "Vzz_1e21_V_per_m2": 3.74, "asymmetry": 0.33, "Vzz_axis": "along b (towards a neighbouring Ag)"}}}, "structure": {"cell": {"a": 4.822, "b": 5.873, "c": 5.091}, "sites": [["Ag", "1a", 0, 0, 0], ["Ag", "1d", 0.5, 0.5, 0.3345], ["Ag", "2g", 0, 0.2542, 0.5038], ["Ag", "2h", 0.5, 0.254, 0.8364], ["Au", "1b", 0, 0.5, -0.0012], ["Sn", "1c", 0.5, 0, 0.3397]], "relaxed_in": "r²SCAN", "starting_structure": "a calculated one from the Open Quantum Materials Database"}, "ground_state": {"method": "r²SCAN", "program": "dft", "energy_above_hull_meV_per_atom": 20, "magnetic_order": "none"}, "notes_on_the_results": {"notes": ["The parameters are for atoms at rest. Velocities are for the γ ray of 77.3 keV. The splitting has the sign of eQVzz, for the ground level's tabulated quadrupole moment Q of +547 mb (Stone, IAEA, INDC(NDS)-0833, 2021).", "At Au the isomer shift comes out as +1.26 mm/s.", "At Au, a coarser mesh of k-points changes the quadrupole splitting by 0.03 mm/s.", "By Löwdin's projections in the DFT code, Au's d orbitals hold 9.81 electrons, and dxy + dx²−y² − (dxz + dyz)/2 − dz² is 0.00, with z along the axis of Vzz. These counts move charge from anions to cations, so they compare only between sites with like neighbours, and to about 0.03 electron. A positive imbalance makes Vzz more positive, but uneven p orbitals, which aren't counted, often outweigh it.", "The isomer shift is against a source in Pt, from the density at the nucleus by a straight line that is fitted to the measured shifts of 12 sites. It misses those by nearly a fifth of their range, so the shift isn't given as a value."]}, "run_times": {"this_property": ["r²SCAN single point with electric field gradients (8 atoms, 2,640 k-points): 4.5 min on 4 vCPUs (Intel Xeon).", "r²SCAN single point with electric field gradients on a coarser k-mesh as a check (8 atoms, 1,296 k-points): 2.7 min on 4 vCPUs (Intel Xeon).", "r²SCAN single point (8 atoms, 588 k-points): 74 s on 4 vCPUs (AMD EPYC).", "Together these used 34 vCPU-minutes."]}}